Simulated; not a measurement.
{"formula": "SrRh6GeSb3", "space_group": "P-6m2", "property": "plasma frequency and Fermi velocity", "method": {"name": "r²SCAN", "program": "The DFT code and BoltzTraP2 26.3.1", "known_error": "In our tests on 28 metals, its plasma frequencies missed the measured ones by 13% in the median and were mostly too high, most of all in the magnets Fe and FeSn, at 1.7 and 2.6 times the measured."}, "notes": ["BoltzTraP2 interpolated the bands from 228 irreducible k-points. The sums over the Fermi surface are at 300 K, without spin–orbit coupling. The plasma frequency is Drude's, unscreened. All electrons are taken to have one mean free path λ, which isn't calculated. Correlations that make electrons heavier are left out."], "values": {"plasma_frequency_eV": 3.09, "rms_fermi_velocity_1e5_m_per_s": 3.76, "resistivity_times_mean_free_path_1e-16_ohm_m2": 21.0, "lowest_plasma_frequency_eV": 2.91, "highest_plasma_frequency_eV": 3.17, "resistivity_times_mean_free_path_along_best_axis_1e-16_ohm_m2": 19.8, "resistivity_times_mean_free_path_along_worst_axis_1e-16_ohm_m2": 24.1}, "structure": {"cell": {"a": 7.509, "c": 3.982}, "sites": [["Sr", "1a", 0, 0, 0], ["Rh", "3j", 0.5294, 0.4706, 0], ["Rh", "3k", 0.2088, 0.7912, 0.5], ["Ge", "1c", "1/3", "2/3", 0], ["Sb", "3k", 0.8085, 0.1915, 0.5]], "relaxed_in": "r²SCAN", "starting_structure": "a calculated one from the Open Quantum Materials Database"}, "ground_state": {"method": "r²SCAN", "program": "dft", "energy_above_hull_meV_per_atom": 1, "magnetic_order": "none"}, "notes_on_the_results": {"notes": ["The plasma frequency is 3.17 eV in the ab plane and 2.91 along c, with a root mean square of 3.09. On their own k-mesh, these sums have 0.46 states per eV and atom at the Fermi level.", "The resistivity times λ is 19.8 × 10⁻¹⁶ Ω m² in the ab plane and 24.1 along c, with a harmonic mean of 21.0."]}, "run_times": {"this_property": ["r²SCAN single point with band energies (11 atoms, 270 k-points, bands at 49 k-points): 33 s on 4 vCPUs (AMD EPYC).", "r²SCAN single point with band energies, 4 runs (11 atoms, 270 k-points): from 19 s (bands at 108 k-points) to 43 s (bands at 320 k-points) on 16 vCPUs (AMD EPYC), summing to 2.1 min.", "BoltzTraP2, band interpolation and Boltzmann transport, 3 runs (11 atoms, 5 bands): from 3 s (49 irreducible k-points) to 3 s (228 irreducible k-points) on 4 vCPUs (AMD EPYC), summing to 9 s.", "Together these used 36 vCPU-minutes."]}}